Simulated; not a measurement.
{"material": "amorphous Al₅₀Y₅₀ oxynitride with 29% N", "nominal_atomic_percent": {"Al": 21.64, "N": 16.45, "O": 40.26, "Y": 21.64}, "how_its_cells_were_made": "The learned potential PET-MAD-S 1.6 cooled 6 melts of about 97 atoms (starting temperature 3600 to 4100 K) at 79 to 91 K/ps, with its pressure corrected to DFT's, to 45% of their starting temperature, and then to 300 K in a few ps. VASP, in r²SCAN+rVV10 without spin, then relaxed each glass's atoms and volume at 0 K. Springs kept the hot anions from pairing. So fast a quench leaves more disorder than a real glass has, and the composition may really crystallise or unmix.", "cell": "Number 4 of 6. One cell's values scatter about the glass's.", "atoms_in_the_cell": {"Al": 21, "N": 16, "O": 39, "Y": 21}, "structure": {"method": "A learned potential's quench, last relaxed in r²SCAN+rVV10 by our DFT code.", "cubic_cell_side_angstrom": 10.983, "positions_angstrom": {"Al": [[7.72, 10.67, 0.29], [10.36, 7.06, 9.3], [3.82, 1.56, 1.3], [8.93, 2.42, 1.46], [6.6, 5.0, 5.27], [7.18, 8.1, 10.2], [8.75, 5.57, 0.42], [4.58, 2.81, 8.92], [5.16, 9.86, 1.6], [1.24, 9.87, 8.02], [7.62, 2.86, 7.28], [0.77, 1.86, 1.16], [5.83, 7.33, 7.09], [10.61, 1.44, 7.07], [2.77, 7.14, 2.55], [7.78, 7.62, 4.92], [1.79, 7.77, 10.58], [1.94, 10.07, 1.61], [1.65, 8.8, 4.63], [1.02, 5.76, 4.43], [3.74, 0.53, 7.18]], "N": [[5.96, 9.11, 3.11], [3.29, 2.22, 7.79], [3.61, 10.81, 1.89], [10.56, 2.75, 2.18], [0.64, 8.5, 9.37], [1.86, 5.55, 2.85], [5.57, 8.54, 0.28], [1.36, 8.98, 6.43], [1.85, 8.25, 1.34], [8.95, 8.8, 4.18], [6.37, 2.7, 8.59], [8.24, 3.79, 0.41], [5.12, 2.67, 2.0], [0.95, 0.18, 0.48], [0.37, 1.62, 5.41], [0.26, 0.4, 8.43]], "O": [[4.16, 1.79, 10.46], [6.7, 8.48, 6.08], [0.7, 2.95, 10.66], [6.67, 0.29, 5.06], [7.17, 6.36, 0.06], [5.27, 10.66, 7.51], [8.05, 1.83, 2.92], [8.5, 4.19, 8.12], [6.92, 6.32, 4.11], [1.11, 9.97, 3.35], [2.87, 10.5, 8.48], [10.07, 5.46, 10.13], [8.82, 9.67, 1.25], [3.42, 0.09, 5.49], [7.38, 9.96, 9.7], [3.25, 7.78, 9.48], [6.36, 0.23, 1.18], [1.98, 5.97, 10.75], [0.46, 7.46, 4.34], [0.03, 3.16, 7.7], [8.7, 6.64, 6.06], [8.65, 1.21, 0.03], [10.89, 6.64, 7.67], [1.9, 5.53, 5.99], [3.16, 8.13, 4.03], [4.24, 7.97, 6.89], [9.25, 9.65, 7.61], [2.98, 2.83, 4.58], [10.7, 4.6, 4.75], [8.94, 7.88, 9.88], [8.78, 1.53, 7.18], [4.31, 6.31, 1.98], [7.72, 3.57, 5.58], [6.12, 5.62, 6.85], [2.34, 2.39, 1.87], [5.36, 4.15, 4.45], [4.73, 4.48, 9.71], [6.19, 7.45, 8.81], [9.76, 6.31, 1.67]], "Y": [[4.19, 6.29, 10.76], [2.04, 1.0, 4.02], [1.91, 1.37, 9.57], [9.81, 2.71, 4.26], [10.01, 10.05, 9.82], [10.13, 8.36, 6.19], [3.68, 4.14, 3.03], [7.44, 10.64, 7.13], [7.74, 10.4, 3.3], [1.93, 3.31, 6.34], [2.23, 7.17, 7.42], [4.7, 9.36, 9.21], [6.73, 5.07, 8.99], [4.82, 9.42, 5.06], [10.35, 8.31, 2.47], [9.92, 5.03, 6.72], [0.59, 4.89, 1.14], [9.75, 3.1, 9.62], [6.36, 2.39, 0.2], [6.31, 7.18, 2.15], [6.1, 2.2, 3.96]]}}, "density": {"method": "The volume that VASP's r²SCAN+rVV10 gave after the learned potential's quench.", "known_error": "It was 4% from the measured density (root mean square) in 45 oxide glasses and dense films.", "g_per_cm3": 4.11}, "thermal_conductivity": {"method": "Calculated by the harmonic theory of Allen and Feldman, in r²SCAN+rVV10 without spin, by our plane-wave PAW DFT code. That relaxed the cell's atoms again at its volume, to 0.003 eV/Å, and found its force constants by perturbation theory, at 500 eV and Γ. They were interpolated to 4×4×4 wavevectors, with the long-ranged forces of the Born charges. A mode's diffusivity sums its couplings to the others by the heat flux, and we gave that sum's delta function a Gaussian's standard deviation of 1.3 meV, which is four spacings of the lower half of the modes. The modes have Bose–Einstein statistics, and the structure is frozen at every temperature. Anharmonicity, the long free paths of sound waves, any electrons' heat and a film's interfaces are left out.", "known_error": "It usually reads low, and it failed its check on films. For about 55 bulk oxide glasses at room temperature, it gave a median 0.8 of the measured value, and 0.65 to 1.1 for eight in ten. About a quarter of those were measured as diffusivities, which we multiplied by our own heat capacities. For 19 oxide and nitride films the median was 0.8 too, but that range was 0.5 to 1.6, and it predicted the changes between one laboratory's films no better than assuming none. In–Zn and In–Ga–Zn oxides read 0.45 to 0.75, and no oxide of Hf or Zr could be checked. Other temperatures are nearly unchecked, and the cold values can be much lower still, as Si₃N₄'s was at 100 K.", "at_300_k_w_per_m_k": 0.854, "along_x_y_and_z_at_300_k_w_per_m_k": [0.869, 0.872, 0.822], "by_temperature_w_per_m_k": {"100 K": 0.419, "150 K": 0.584, "200 K": 0.704, "250 K": 0.791, "300 K": 0.854, "400 K": 0.934, "500 K": 0.98, "600 K": 1.01}}, "dielectric_response": {"method": "Perturbation theory in r²SCAN+rVV10 by our DFT code, on a shifted 2×2×2 mesh, with the ions' part from the harmonic modes at Γ. One soft mode can dominate that part in a cell.", "known_error": "These weren't themselves checked against measurements. In 356 oxide cells both constants were a median 2% above those of a method in VASP, whose static constant erred by about 25% against measured oxides. That one was 1.6 to 1.8 times too high for five of nine films with much La or Zr, and only 0.4 to 0.6 of the four highest measured constants, those of Nb₂O₅, SrTa₂O₆, LaLuO₃ and a bismuth borate.", "electronic_dielectric_constant": 3.9, "static_dielectric_constant": 16.0, "mean_born_charges_e": {"Al": 2.53, "N": -2.59, "O": -2.24, "Y": 3.61}}, "run_times": ["r²SCAN+rVV10 relaxation, perturbation theory with a field and Allen–Feldman sums in our DFT code (97 atoms): 388 s on 16 vCPUs (AMD EPYC)."]}